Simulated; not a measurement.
{"formula": "SrCaZnP2", "space_group": "Cmc2_1", "property": "point defect", "of": {"defect": "Cr on Zn's site"}, "method": {"name": "HSE06 supercell at one k-point, with the atoms held where r²SCAN left them after a search in PBEsol, and corrected for its size", "program": "VASP 6.6.1, with our DFT code for the band gap and the permittivities, and pydefect 0.10.1 for the correction", "known_error": "Twelve levels of V to Ni in five semiconductors, none an oxide or halide, lay 0.2 eV too near the valence band on average and up to 0.75."}, "notes": ["Charges from +4 to −2 were calculated, in a supercell of 50 atoms whose images lie 11.0 Å apart. There, at one mean-value k-point, away from Γ, VASP relaxed 41 defect structures with PBEsol, and then, with r²SCAN, the best at each charge that the defect held. A relaxation stops, often at its first step in the second functional, once it is predicted to gain under 4 meV more in the first or 8 meV in the second, and that gain is counted. One that runs out of steps may have up to 50 meV left. The size correction (after Kumagai and Oba) uses a static permittivity of 15.1 to 17.3 by axis.", "VASP then ran HSE06 on five of the defect's structures and on the perfect cell, with the atoms held. Those are the states that were stable in r²SCAN or might become so, with any other spin that lay lowest in PBEsol but that neither of the two could hold, and the hybrid hasn't tested any other charge. The valence-band top is the perfect cell's highest level, moved by r²SCAN's step from its k-point to the true top, and the gap of 1.0 eV is HSE06's by our DFT code.", "Where Cr has a partly filled d or f shell, its levels are less sure, since its structures and spins come from semilocal functionals, and a hybrid too can misplace such a shell.", "Only the nearest neighbours are listed, so longer bonds may be left out."], "values": {"host_band_gap_eV": 1.0, "stable_charges": [0, -1], "transition_levels": [{"charges": "0/-1", "above_valence_band_eV": 0.65, "below_conduction_band_eV": 0.36}]}, "structure": {"cell": {"a": 4.075, "b": 16.369, "c": 7.348}, "sites": [["Sr", "4a", 0, 0.0315, 0], ["Ca", "4a", 0, 0.2065, 0.33], ["Zn", "4a", 0, 0.3789, 0.1061], ["P", "4a", 0, 0.171, 0.7285], ["P", "4a", 0, 0.4235, 0.7988]], "relaxed_in": "r²SCAN", "starting_structure": "a calculated one, made by putting other elements into a structure from the Materials Project or the Crystallography Open Database and relaxing it with the learned potential PET-OMat"}, "ground_state": {"method": "r²SCAN", "program": "our DFT code", "energy_above_hull_meV_per_atom": 62, "magnetic_order": "none"}, "notes_on_the_results": {"notes": ["As the Fermi level rises through the gap, the defect's charge goes from 0 to −1. (0/−1) lies 0.65 eV above the valence-band top and 0.36 eV below the conduction-band bottom. No positive state was found to be stable in the gap (though the crossing (+1/0) lies only 0.04 eV inside the valence band).", "Counting from the valence-band top, the study from r²SCAN's energies, in the same gap, has (+1/0) at 0.19 eV; (0/−1) at 0.70 eV.", "At a charge of 0, with four unpaired electrons and 93% of the atoms' spin on one Cr, it has 3 P at 2.42 to 2.47 Å, where Zn had 3 P at 2.37 Å, and lies 0.4 Å off the site. At a charge of −1, with five unpaired electrons and 92% of the atoms' spin on one Cr, it has 4 P at 2.49 to 2.98 Å, where Zn had 3 P at 2.37 Å, and lies 0.4 Å off the site.", "In HSE06 some of the charge is in a band at a charge of −2, so that state is left out.", "The remaining notes are on the crystal's structure and ground state.", "The crystal lies 62 meV per atom above another structure of this formula, one from OQMD in space group Cmc2_1 too but with its atoms arranged differently.", "At its size, the gap in r²SCAN is typically 20 to 40% too narrow, by our tests, and can be under half the real one."]}, "run_times": {"this_property": ["Our DFT code, r²SCAN single point (10 atoms, 48 k-points): 10 s on 4 vCPUs (AMD EPYC).", "Our DFT code, HSE06 single point with band energies (10 atoms, 80 k-points, bands at 2 k-points): 1.7 min on 16 vCPUs (AMD EPYC).", "Our DFT code, r²SCAN single point with band energies (10 atoms, 80 k-points, bands at 4 k-points): 14 s on 4 vCPUs (AMD EPYC).", "Our DFT code, r²SCAN DFPT Γ-point phonons, permittivity and Born charges with their ground state (10 atoms, 120 k-points, 630-point k-mesh for the density and further k-points of its own for the field's response): 1.8 min on 16 vCPUs (AMD EPYC).", "pydefect, finite-size charge corrections, 45 runs: 2 to 5 s each on 4 vCPUs, summing to 1.8 min.", "Its runs, timed or not, include those on the perfect crystal, and the semilocal search for the defect's structures."]}}